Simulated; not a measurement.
{"formula": "SrO", "space_group": "Fm-3m", "property": "relaxed structure and ground state", "method": {"name": "BEEF-vdW", "program": "VASP 6.6.1", "in_general": "The crystal is relaxed with density functional theory in VASP, a plane-wave PAW code, using BEEF-vdW, a nonlocal van der Waals functional that was trained on molecules, solids and surfaces, with spin. DFT starts from a learned potential's guess (PET-MAD or PET-OMat) where that lies near the starting structure, and from the starting structure too where the guess goes far. A few collinear magnetic orders are tried wherever a moment survives, and the relaxation keeps the starting symmetry unless such an order lowers it. All this is at 0 K, for perfectly ordered crystals, without zero-point energy, spin–orbit coupling or a Hubbard U. VASP gives the energies, forces and stresses, and our own optimiser moves the atoms and the cell, with the stress corrected for the finite cutoff."}, "values": {"volume_Å3_per_atom": 17.8, "density_g_per_cm3": 4.83, "formation_energy_eV_per_atom": -2.827, "band_gap_eV": 3.51, "least_direct_gap_eV": 3.62, "magnetic_order": "none"}, "structure": {"cell": {"a": 5.222}, "sites": [["Sr", "4a", 0, 0, 0], ["O", "4b", 0.5, 0.5, 0.5]], "relaxed_in": "BEEF-vdW", "starting_structure": "a measured one from the Crystallography Open Database", "before_relaxation": {"space_group": "Fm-3m", "cell": {"a": 5.143}, "sites": [["Sr", "4a", 0, 0, 0], ["O", "4b", 0.5, 0.5, 0.5]]}}, "measured": ["Measured at 298 K: a = 5.161 Å (Verbraeken et al., Journal of Materials Chemistry, 2009; COD 7200689). The relaxed volume is 3.6% larger.", "The calculation began from the structure of COD 7102430 (Hayward, Chemical Communications, 2004, doi:10.1039/b312792c)."], "notes_on_the_results": {"notes": ["Relaxed SrO: space group Fm-3m, 2 atoms in the primitive cell, 17.80 Å³ per atom, 4.83 g/cm³", "Neighbours: Sr has 6 O at 2.61 Å [SrO₆ octahedron]. O has 6 Sr at 2.61 Å. The shortest Sr–Sr distance is 3.69 Å.", "Formation energy: −2.827 eV per atom, from fcc Sr (space group Fm-3m) and O₂ molecules.", "Magnetism: no moments survive from a start with parallel spins.", "Band gap (BEEF-vdW): 3.51 eV, indirect, from Γ to X. The least direct gap is 3.62 eV, at X."]}, "run_times": {"this_calculation": ["VASP, BEEF-vdW single point, 2 runs (2 atoms): 18 s (5×5×5 k-mesh, spin-polarised, light settings) and 21 s (8×8×8 k-mesh) on 16 vCPUs (AMD EPYC).", "The learned potential PET-OMat, finite-difference Hessian to precondition DFT's relaxation (2 atoms): 9 s on 4 vCPUs (AMD EPYC).", "VASP, BEEF-vdW relaxation (2 atoms, 5×5×5 k-mesh, 3 steps): 23 s on 16 vCPUs (AMD EPYC).", "VASP, BEEF-vdW single point with band energies (2 atoms, 6×6×6 k-mesh, bands at 91 k-points): 29 s on 16 vCPUs (AMD EPYC).", "Together these used 25 vCPU-minutes."]}}